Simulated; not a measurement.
{"formula": "BaMn2P2", "space_group": "I4/mmm", "property": "the elastic constants, and the bulk, shear and Young's moduli", "method": {"name": "small strains, starting from the crystal as relaxed in optB86b-vdW", "program": "VASP 6.6.1", "run_in": "optB86b-vdW", "as_run": ["VASP strained the relaxed crystal, in optB86b-vdW."], "in_general": "The cell is strained slightly along each independent direction, its atoms are relaxed, and the elastic constants are read from the stresses, in the ground state's own method and magnetic order. The moduli are Hill's means for a dense polycrystal at 0 K. They say how a perfect crystal gives at first, and nothing of when it yields or breaks. Our DFT code, VASP or ABINIT gives the forces and stresses, and our own scripts fit the constants to them. Outside our DFT code they also relax the atoms, and they correct VASP's stress for its cutoff."}, "notes": ["VASP strained the relaxed crystal, in optB86b-vdW."], "values": {"bulk_modulus_in_GPa": 93, "shear_modulus_in_GPa": 51, "Young's_modulus_in_GPa": 128}, "structure": {"cell": {"a": 3.772, "c": 12.738}, "sites": [["Ba", "2a", 0, 0, 0], ["Mn", "4d", 0, 0.5, 0.25], ["P", "4e", 0, 0, 0.349]], "relaxed_in": "optB86b-vdW", "starting_structure": "a measured one from the Crystallography Open Database"}, "notes_on_the_results": {"notes": ["Elastic constants in GPa (atoms relaxed under strains of about 2%, x along a and y in the plane of a and b): C₁₁ = 151, C₁₂ = 75.2, C₁₃ = 66.5, C₃₃ = 123, C₄₄ = 55.1, C₆₆ = 83.5.", "A polycrystal, by Hill's mean: bulk modulus 92.7 GPa, shear modulus 50.5 GPa, Young's modulus 128 GPa, Poisson's ratio 0.27."]}, "run_times": {"this_calculation": ["The learned potential PET-OMat, finite-difference Hessian to precondition DFT's relaxation, 5 runs (5 atoms): 13 to 14 s each on 4 vCPUs (AMD EPYC), summing to 68 s.", "VASP, optB86b-vdW relaxation in a fixed cell for the elastic constants, 5 runs (5 atoms, 18×18×18 k-mesh, spin-polarised): from 16 min (3 steps) to 2.1 h (4 steps) on 16 vCPUs, summing to 6.0 h.", "Together these used 96 vCPU-hours."]}}